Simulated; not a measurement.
{"formula": "CH6LiN5O5", "space_group": "P2_1/c", "property": "relaxed structure and formation energy", "method": {"name": "r²SCAN+rVV10", "program": "dft", "known_error": "On molecular and organic crystals with hydrogen in our tests, none with a Hubbard U, it put 14 formation energies 0.1 eV per atom below their measured enthalpies, and made volumes 5% too small, on average. Its competing phases and elements may have used any of our builds. Put on one zero, their energies agreed within 0.13 meV per atom in nine of ten, but about one magnetic run in fifty ended in another state."}, "notes": ["The hull is built from a list of measured and predicted phases of these elements, in the same method. Most of those were relaxed by a learned potential and then loosely by DFT, which in a few left the potential's cell as it was.", "The formation energy leaves out zero-point energy, which matters with so much hydrogen.", "The cohesive energy is relative to free atoms, and not to free molecules.", "An organic compound can lie far above the hull and still keep, since its bonds change only over high barriers.", "The groups are judged by their atoms' distances, and leave out bonds to metals.", "A label such as O1 counts that element's sites, in the structure's order.", "The formation energy is relative to bcc Li, graphite, O₂ molecules, N₂ molecules and H₂ molecules.", "Our list of phases has no other structure of this formula, so none was compared.", "In a crystal of molecules, the gap in r²SCAN+rVV10 was typically 35 to 45% narrower than by G₀W₀ in our tests."], "values": {"formation_energy_eV_per_atom": -0.627, "energy_above_hull_meV_per_atom": 331, "cohesive_energy_eV_per_atom": 4.05, "band_gap_eV": 3.56, "gap_is_direct": false, "least_direct_gap_eV": 3.59, "density_g_per_cm3": 1.71, "volume_Å3_per_atom": 9.46, "magnetic_order": "none", "covalent_groups_of_non_metals_per_formula_unit": {"CN5O2": 1, "H2O": 3}, "dimensions_of_bonding": 0, "is_polar": false, "nearest_neighbours_Å": {"O–H": 0.98, "O–N": 1.22, "C–N": 1.32, "N–N": 1.32, "Li–O": 1.91}, "neighbours": {"Li": "4 O (3 at 1.91 to 1.98 and 1 at 2.68 Å) and 1 N at 2.10 Å", "C": "3 N (1 at 1.32, 1 at 1.33 and 1 at 1.43 Å)", "O1, O2 and O3": "2 H at 0.98 to 0.99 Å (107 to 108° apart) and 1 Li at 1.91 to 1.98 Å", "O4": "1 N at 1.23 Å and 1 Li at 2.68 Å", "O5": "1 N at 1.22 Å", "N1": "1 C at 1.33 Å, 1 N at 1.33 Å (C–N–N 104°) and 1 Li at 2.10 Å", "N2 and N5": "2 N at 1.32 to 1.33 Å (110° apart)", "N3": "2 O at 1.22 and 1.23 Å (125° apart) and 1 C at 1.43 Å", "N4": "1 C at 1.32 Å and 1 N at 1.33 Å (C–N–N 104°)", "H1, H2 and H3": "1 O at 0.99 Å, facing 1 O at 1.69 to 1.70 Å (O–H···O 164 to 178°)", "H4, H5 and H6": "1 O at 0.98 to 0.99 Å, facing 1 N at 1.80 to 1.95 Å (O–H···N 152 to 166°)"}, "lowest_mixture_of_other_formulas": [{"formula": "H2O", "space_group": "R-3", "share_of_atoms": 0.333, "formation_energy_eV_per_atom": -1.067, "structure_is_from": "the Materials Project"}, {"formula": "N2", "space_group": "P4_2/mnm", "share_of_atoms": 0.259, "formation_energy_eV_per_atom": -0.047, "structure_is_from": "the Materials Project"}, {"formula": "NH4HCO3", "space_group": "Pccn", "share_of_atoms": 0.185, "formation_energy_eV_per_atom": -0.965, "structure_is_from": "the Materials Project"}, {"formula": "Li2CO3", "space_group": "C2/c", "share_of_atoms": 0.111, "formation_energy_eV_per_atom": -2.05, "structure_is_from": "the Materials Project"}, {"formula": "LiHCO3", "space_group": "P-1", "share_of_atoms": 0.111, "formation_energy_eV_per_atom": -1.654, "structure_is_by_analogy": true}], "energy_above_that_mixture_meV_per_atom": 331}, "measured": ["Measured at 200 K: a = 7.656 Å, b = 13.063 Å, c = 7.354 Å and β = 100.64° (Dalton Transactions, 2008; COD 7004731). The relaxed volume is 5.8% smaller. In the measured cell, the relaxed fractional coordinates put every atom but H within 0.09 Å of its measured place, and every H within 0.22 Å. A measured place of H is often rough, above all where it was found with X-rays, which hardly see H and put it too near the atom that it is bonded to.", "Measured: volume 10.04 Å³/atom (200 K, diffraction)."], "structure": {"cell": {"a": 7.544, "b": 12.799, "c": 7.144, "beta": 99.14}, "sites": [["Li", "4e", 0.0166, 0.0904, 0.2389], ["C", "4e", 0.4212, 0.1055, 0.3308], ["O", "4e", 0.0779, 0.6318, 0.0349], ["O", "4e", 0.0928, 0.6615, 0.4847], ["O", "4e", 0.0896, 0.0509, 0.7939], ["O", "4e", 0.2431, 0.2404, 0.3887], ["O", "4e", 0.4733, 0.7463, 0.9904], ["N", "4e", 0.2858, 0.0489, 0.2427], ["N", "4e", 0.3652, 0.5359, 0.6879], ["N", "4e", 0.3962, 0.2048, 0.4157], ["N", "4e", 0.4207, 0.5604, 0.1656], ["N", "4e", 0.4592, 0.0289, 0.7578], ["H", "4e", 0.0185, 0.6017, 0.9139], ["H", "4e", 0.0421, 0.0989, 0.8822], ["H", "4e", 0.0933, 0.738, 0.5042], ["H", "4e", 0.2019, 0.605, 0.0599], ["H", "4e", 0.2092, 0.6342, 0.5456], ["H", "4e", 0.2185, 0.0635, 0.8066]], "relaxed_in": "r²SCAN+rVV10", "before_relaxation": {"source": "a measured one from the Crystallography Open Database", "space_group": "P2_1/c", "cell": {"a": 7.656, "b": 13.063, "c": 7.354, "beta": 100.64}, "sites": [["Li", "4e", 0.0125, 0.089, 0.2417], ["C", "4e", 0.4177, 0.1061, 0.3358], ["O", "4e", 0.0792, 0.6337, 0.04], ["O", "4e", 0.089, 0.6574, 0.4856], ["O", "4e", 0.0965, 0.0505, 0.7902], ["O", "4e", 0.2434, 0.2375, 0.3998], ["O", "4e", 0.4724, 0.7456, 0.9914], ["N", "4e", 0.2812, 0.0512, 0.251], ["N", "4e", 0.3593, 0.5319, 0.6941], ["N", "4e", 0.3956, 0.2037, 0.4211], ["N", "4e", 0.4252, 0.5641, 0.1632], ["N", "4e", 0.4658, 0.0242, 0.7555], ["H", "4e", 0.0245, 0.6067, 0.932], ["H", "4e", 0.057, 0.0959, 0.869], ["H", "4e", 0.0923, 0.7214, 0.5035], ["H", "4e", 0.184, 0.6146, 0.0573], ["H", "4e", 0.187, 0.6365, 0.54], ["H", "4e", 0.2052, 0.0605, 0.805]]}}, "notes_on_the_results": {"notes": ["DFT reaches this structure both by itself and after a learned potential has taken the relaxation's first steps. No distortion of lower symmetry was looked for, except any that an order of spins or orbitals brings, so the crystal may be unstable against one.", "Its volume ends 6% smaller than in the measured structure from which it began. The calculation leaves out thermal and zero-point expansion.", "The strongest bonds, judged by their lengths, form separate LiCO₅N₅H₆ groups, and the shortest contact between those is O–H at 1.69 Å. Between atoms other than H it is O–O at 2.66 Å.", "No moments survive from a start with parallel spins.", "The band gap is indirect, from a point near k = (0.4, 0, 0.42) to Γ. The least direct gap lies at the zone-boundary point k = (0.5, 0, 0). Here k is in the reciprocal axes of the conventional cell."]}, "run_times": {"relaxation_and_ground_state": ["The learned potential PET-MAD, first guess at the structure, which DFT may not use (72 atoms): 26 s on 4 vCPUs (AMD EPYC).", "r²SCAN+rVV10 single point, 2 runs (72 atoms, 12 k-points, spin-polarised): 12 to 13 s each on 16 vCPUs (AMD EPYC).", "r²SCAN+rVV10 relaxation, 4 runs (72 atoms): from 26 s (8 k-points, 9 steps) to 67 s (12 k-points, 11 steps) on 16 vCPUs (Intel Xeon), summing to 2.9 min.", "r²SCAN+rVV10 single point with band energies, 3 runs (72 atoms, 20 k-points): from 9 s (bands at 10 k-points) to 39 s (bands at 69 k-points) on 16 vCPUs, summing to 61 s.", "Together these used 71 vCPU-minutes."]}}